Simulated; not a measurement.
{"formula": "CrB4", "space_group": "Pnnm", "property": "surface energy and work function", "of": {"face": "(1 0 0)", "terminations": ["B, with B at 0.29 Å and B at 0.52 Å beneath it as cut", "Cr, with B at 0.77 Å beneath it as cut"]}, "method": {"name": "r²SCAN on a slab", "program": "dft", "known_error": "In our r²SCAN tests, work functions were 0.2 eV too low on average and up to 0.7 (37 faces of 16 crystals), and five elements' mean surface energies within 21% of measurement; compounds' are untested."}, "notes": ["The slab has no spin, so any moment that Cr would take up at the face is left out.", "The surface stress is rough: in our test on one face of a metal, it went from 0.8 to 1.9 N/m with the mesh and the thickness.", "The cut breaks 38.7 Cr–B (2.04 to 2.25 Å) and 19.4 B–B (1.85 to 2.10 Å) bonds per nm², for the two new faces together.", "The slab's two sides differ, so its energy and stress are their means, and any pair of numbers is in the order of the terminations.", "The slab is bare and stoichiometric. A learned potential (PET-OMat) chose its cut and starting positions, from which r²SCAN relaxed it, with its middle held. A reconstruction may have been missed, and no other thickness was tried."], "structure": {"cell": {"a": 4.705, "b": 5.445, "c": 2.846}, "sites": [["Cr", "2a", 0, 0, 0], ["B", "4g", 0.1633, 0.3683, 0], ["B", "4g", 0.2256, 0.6804, 0]], "relaxed_in": "r²SCAN", "starting_structure": "a calculated one from the Materials Project", "slab": {"atoms": 30, "thickness_A": 14.1, "surface_cell": {"a": 2.85, "b": 5.44, "gamma": 90.0}}}, "values": {"mean_surface_energy_J_per_m2": 3.94, "work_function_eV": [4.43, 3.67], "mean_tensile_surface_stress_averaged_over_directions_N_per_m": 0.1, "outer_atoms_move_out_from_slab_middle_A": [{"B": -0.31}, {"Cr": -0.04}]}, "ground_state": {"method": "r²SCAN", "program": "dft", "energy_above_hull_meV_per_atom": 0, "magnetic_order": "none"}, "notes_on_the_results": {"notes": ["Another cut of this face gives 4.0 J/m²."]}, "run_times": {"this_property": ["The learned potential PET-OMat, screening and relaxations of candidate slabs, 3 runs (at most 112 atoms): from 58 s (1 face) to 6.0 min (14 faces) on 16 vCPUs (AMD EPYC), summing to 8.3 min.", "r²SCAN relaxation in a fixed cell, 4 runs (cell with vacuum): from 2.4 min (30 atoms, 91 k-points, 13 steps) to 7.3 min (60 atoms, 49 k-points, 5 steps) on 16 vCPUs, summing to 18 min.", "r²SCAN single point, 8 runs: from 7 s (20 atoms, 1,200 k-points) to 84 s (60 atoms, 100 k-points, cell with vacuum) on 16 vCPUs, summing to 4.3 min.", "Together these used 8.1 vCPU-hours.", "These runs were for 4 cuts of its faces together."]}}